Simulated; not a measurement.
{"series": "recombinative desorption, as the site's atoms change (reaction: F* + H* → HF(g); crystal: Ge; face: (001)-2×1; cover of the other sites: H; site: neighbouring atoms of two dimers in one row)", "what_changes": "the site's atoms", "about": "These values are gathered from the members' own records, and the series may have further members that aren't given here. A pair of members is compared in the methods that have both. The methods disagree on it if two put it in opposite orders, each by more than any stated margin, and it's otherwise too close to tell if one is within that margin. Signs are counted likewise. A percentage is null where the mean size is within the margin. Agreement between methods doesn't show that they're right.", "quantities": [{"quantity": "the barrier from the lowest earlier minimum on the surface to the saddle, in eV", "methods_and_checks": ["Plane-wave PAW DFT on slabs in the DFT code, with no zero-point terms. A learned potential proposed the structures, r²SCAN+rVV10 converged them, and any other method is a single point on those. This sort of step missed our check against measurements. Against 6 measured barriers to the desorption of H₂ from Si, Ge and diamond, and of HCl and HBr from Ge, with zero-point terms added and the lowest of our mechanisms for each, r²SCAN+rVV10 was off by 0.33 eV on average (15% of their mean size), and too high in 4. On the same structures the error was 0.34 eV (15%) in HSE06-D3(BJ), 0.43 eV (19%) in rev-vdW-DF2, 0.49 eV (21%) in RPBE. Of 8 differences over 0.3 eV between those cases, r²SCAN+rVV10 had the right sign in 8, and was off by 0.63 eV (39%) on average. Most of the references rest on desorption peaks with an assumed prefactor, and are uncertain by about 15%. The largest misses, on diamond, are each for one mechanism. RPBE has no dispersion term, so can put a state that dispersion binds, as it does a large adsorbed molecule, far too high. The methods' agreement is therefore also counted without it. A value “on a cluster” is a hybrid's on the slab, corrected to the named method on a cluster that is cut from it, and so isn't independent of that hybrid's."], "members": [{"member": "at neighbouring atoms of two dimers in one row (Ge–F and Ge–H)", "r²SCAN+rVV10": 1.88, "HSE06-D3(BJ)": 1.94, "rev-vdW-DF2": 1.57, "RPBE": 1.67, "ωB97M-V on a cluster": 2.08}, {"member": "at neighbouring atoms of two dimers in one row (Ge–F and Sn–H)", "r²SCAN+rVV10": 1.58, "HSE06-D3(BJ)": 1.68, "rev-vdW-DF2": 1.3, "RPBE": 1.4, "ωB97M-V on a cluster": 1.84}], "agreement": {"margin": 0.03, "all methods but RPBE and ωB97M-V on a cluster": {"on_each_member's_sign": {"agree": 2, "disagree": 0}, "on_each_pair's_order": {"agree": 1, "disagree": 0}}, "all methods": {"on_each_member's_sign": {"agree": 2, "disagree": 0}, "on_each_pair's_order": {"agree": 1, "disagree": 0}}, "HSE06-D3(BJ) against r²SCAN+rVV10": {"on_each_member's_sign": {"agree": 2, "disagree": 0}, "on_each_pair's_order": {"agree": 1, "disagree": 0}, "mean_difference": 0.08, "mean_absolute_difference_as_percent_of_the_mean_size": 4.6, "mean_absolute_difference_in_changes_between_members_as_percent_of_their_mean_size": 13.3}, "rev-vdW-DF2 against r²SCAN+rVV10": {"on_each_member's_sign": {"agree": 2, "disagree": 0}, "on_each_pair's_order": {"agree": 1, "disagree": 0}, "mean_difference": -0.295, "mean_absolute_difference_as_percent_of_the_mean_size": 17.1, "mean_absolute_difference_in_changes_between_members_as_percent_of_their_mean_size": 10.0}, "RPBE against r²SCAN+rVV10": {"on_each_member's_sign": {"agree": 2, "disagree": 0}, "on_each_pair's_order": {"agree": 1, "disagree": 0}, "mean_difference": -0.195, "mean_absolute_difference_as_percent_of_the_mean_size": 11.3, "mean_absolute_difference_in_changes_between_members_as_percent_of_their_mean_size": 10.0}, "ωB97M-V on a cluster against r²SCAN+rVV10": {"on_each_member's_sign": {"agree": 2, "disagree": 0}, "on_each_pair's_order": {"agree": 1, "disagree": 0}, "mean_difference": 0.23, "mean_absolute_difference_as_percent_of_the_mean_size": 13.3, "mean_absolute_difference_in_changes_between_members_as_percent_of_their_mean_size": 20.0}}}, {"quantity": "the largest rise on the whole way from the reactants to the products, any desorption included, in eV", "methods_and_checks": ["Plane-wave PAW DFT on slabs in the DFT code, with no zero-point terms. A learned potential proposed the structures, r²SCAN+rVV10 converged them, and any other method is a single point on those. This sort of step missed our check against measurements. Against 6 measured barriers to the desorption of H₂ from Si, Ge and diamond, and of HCl and HBr from Ge, with zero-point terms added and the lowest of our mechanisms for each, r²SCAN+rVV10 was off by 0.33 eV on average (15% of their mean size), and too high in 4. On the same structures the error was 0.34 eV (15%) in HSE06-D3(BJ), 0.43 eV (19%) in rev-vdW-DF2, 0.49 eV (21%) in RPBE. Of 8 differences over 0.3 eV between those cases, r²SCAN+rVV10 had the right sign in 8, and was off by 0.63 eV (39%) on average. Most of the references rest on desorption peaks with an assumed prefactor, and are uncertain by about 15%. The largest misses, on diamond, are each for one mechanism. RPBE has no dispersion term, so can put a state that dispersion binds, as it does a large adsorbed molecule, far too high. The methods' agreement is therefore also counted without it. A value “on a cluster” is a hybrid's on the slab, corrected to the named method on a cluster that is cut from it, and so isn't independent of that hybrid's."], "members": [{"member": "at neighbouring atoms of two dimers in one row (Ge–F and Ge–H)", "r²SCAN+rVV10": 2.05, "HSE06-D3(BJ)": 1.94, "rev-vdW-DF2": 1.59, "RPBE": 1.67, "ωB97M-V on a cluster": 2.09}, {"member": "at neighbouring atoms of two dimers in one row (Ge–F and Sn–H)", "r²SCAN+rVV10": 1.62, "HSE06-D3(BJ)": 1.68, "rev-vdW-DF2": 1.3, "RPBE": 1.4, "ωB97M-V on a cluster": 1.84}], "agreement": {"margin": 0.03, "all methods but RPBE and ωB97M-V on a cluster": {"on_each_member's_sign": {"agree": 2, "disagree": 0}, "on_each_pair's_order": {"agree": 1, "disagree": 0}}, "all methods": {"on_each_member's_sign": {"agree": 2, "disagree": 0}, "on_each_pair's_order": {"agree": 1, "disagree": 0}}, "HSE06-D3(BJ) against r²SCAN+rVV10": {"on_each_member's_sign": {"agree": 2, "disagree": 0}, "on_each_pair's_order": {"agree": 1, "disagree": 0}, "mean_difference": -0.025, "mean_absolute_difference_as_percent_of_the_mean_size": 4.6, "mean_absolute_difference_in_changes_between_members_as_percent_of_their_mean_size": 39.5}, "rev-vdW-DF2 against r²SCAN+rVV10": {"on_each_member's_sign": {"agree": 2, "disagree": 0}, "on_each_pair's_order": {"agree": 1, "disagree": 0}, "mean_difference": -0.39, "mean_absolute_difference_as_percent_of_the_mean_size": 21.3, "mean_absolute_difference_in_changes_between_members_as_percent_of_their_mean_size": 32.6}, "RPBE against r²SCAN+rVV10": {"on_each_member's_sign": {"agree": 2, "disagree": 0}, "on_each_pair's_order": {"agree": 1, "disagree": 0}, "mean_difference": -0.3, "mean_absolute_difference_as_percent_of_the_mean_size": 16.3, "mean_absolute_difference_in_changes_between_members_as_percent_of_their_mean_size": 37.2}, "ωB97M-V on a cluster against r²SCAN+rVV10": {"on_each_member's_sign": {"agree": 2, "disagree": 0}, "on_each_pair's_order": {"agree": 1, "disagree": 0}, "mean_difference": 0.13, "mean_absolute_difference_as_percent_of_the_mean_size": 7.1, "mean_absolute_difference_in_changes_between_members_as_percent_of_their_mean_size": 41.9}}}, {"quantity": "the reaction energy, in eV", "methods_and_checks": ["Plane-wave PAW DFT on slabs in the DFT code, with no zero-point terms. A learned potential proposed the structures, r²SCAN+rVV10 converged them, and any other method is a single point on those. This sort of step missed our check against measurements. Against 6 measured barriers to the desorption of H₂ from Si, Ge and diamond, and of HCl and HBr from Ge, with zero-point terms added and the lowest of our mechanisms for each, r²SCAN+rVV10 was off by 0.33 eV on average (15% of their mean size), and too high in 4. On the same structures the error was 0.34 eV (15%) in HSE06-D3(BJ), 0.43 eV (19%) in rev-vdW-DF2, 0.49 eV (21%) in RPBE. Of 8 differences over 0.3 eV between those cases, r²SCAN+rVV10 had the right sign in 8, and was off by 0.63 eV (39%) on average. Most of the references rest on desorption peaks with an assumed prefactor, and are uncertain by about 15%. The largest misses, on diamond, are each for one mechanism. RPBE has no dispersion term, so can put a state that dispersion binds, as it does a large adsorbed molecule, far too high. The methods' agreement is therefore also counted without it. A value “on a cluster” is a hybrid's on the slab, corrected to the named method on a cluster that is cut from it, and so isn't independent of that hybrid's."], "members": [{"member": "at neighbouring atoms of two dimers in one row (Ge–F and Ge–H)", "r²SCAN+rVV10": 2.05, "HSE06-D3(BJ)": 1.89, "rev-vdW-DF2": 1.59, "RPBE": 1.41, "ωB97M-V on a cluster": 2.09}, {"member": "at neighbouring atoms of two dimers in one row (Ge–F and Sn–H)", "r²SCAN+rVV10": 1.62, "HSE06-D3(BJ)": 1.48, "rev-vdW-DF2": 1.18, "RPBE": 1.0, "ωB97M-V on a cluster": 1.7}], "agreement": {"margin": 0.03, "all methods but RPBE and ωB97M-V on a cluster": {"on_each_member's_sign": {"agree": 2, "disagree": 0}, "on_each_pair's_order": {"agree": 1, "disagree": 0}}, "all methods": {"on_each_member's_sign": {"agree": 2, "disagree": 0}, "on_each_pair's_order": {"agree": 1, "disagree": 0}}, "HSE06-D3(BJ) against r²SCAN+rVV10": {"on_each_member's_sign": {"agree": 2, "disagree": 0}, "on_each_pair's_order": {"agree": 1, "disagree": 0}, "mean_difference": -0.15, "mean_absolute_difference_as_percent_of_the_mean_size": 8.2, "mean_absolute_difference_in_changes_between_members_as_percent_of_their_mean_size": 4.7}, "rev-vdW-DF2 against r²SCAN+rVV10": {"on_each_member's_sign": {"agree": 2, "disagree": 0}, "on_each_pair's_order": {"agree": 1, "disagree": 0}, "mean_difference": -0.45, "mean_absolute_difference_as_percent_of_the_mean_size": 24.5, "mean_absolute_difference_in_changes_between_members_as_percent_of_their_mean_size": 4.7}, "RPBE against r²SCAN+rVV10": {"on_each_member's_sign": {"agree": 2, "disagree": 0}, "on_each_pair's_order": {"agree": 1, "disagree": 0}, "mean_difference": -0.63, "mean_absolute_difference_as_percent_of_the_mean_size": 34.3, "mean_absolute_difference_in_changes_between_members_as_percent_of_their_mean_size": 4.7}, "ωB97M-V on a cluster against r²SCAN+rVV10": {"on_each_member's_sign": {"agree": 2, "disagree": 0}, "on_each_pair's_order": {"agree": 1, "disagree": 0}, "mean_difference": 0.06, "mean_absolute_difference_as_percent_of_the_mean_size": 3.3, "mean_absolute_difference_in_changes_between_members_as_percent_of_their_mean_size": 9.3}}}]}